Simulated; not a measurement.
{"formula": "YAlO3", "space_group": "Pnma", "property": "the elastic constants, and the bulk, shear and Young's moduli", "method": {"name": "small strains, starting from the crystal as relaxed in vdW-DF-cx", "program": "VASP 6.6.1", "run_in": "vdW-DF-cx", "as_run": ["These runs relaxed the crystal again, and strained it, with the PAW file Y_sv.", "VASP strained the relaxed crystal, in vdW-DF-cx."], "in_general": "The cell is strained slightly along each independent direction, its atoms are relaxed, and the elastic constants are read from the stresses, in the ground state's own method and magnetic order. The moduli are Hill's means for a dense polycrystal at 0 K. They say how a perfect crystal gives at first, and nothing of when it yields or breaks. Our DFT code, VASP or ABINIT gives the forces and stresses, and our own scripts fit the constants to them. Outside our DFT code they also relax the atoms, and they correct VASP's stress for its cutoff."}, "notes": ["VASP strained the relaxed crystal, in vdW-DF-cx."], "values": {"bulk_modulus_in_GPa": 202, "shear_modulus_in_GPa": 120, "Young's_modulus_in_GPa": 300}, "structure": {"cell": {"a": 5.325, "b": 7.387, "c": 5.183}, "sites": [["Y", "4c", 0.0514, 0.25, 0.4875], ["Al", "4a", 0, 0, 0], ["O", "4c", 0.4773, 0.25, 0.5861], ["O", "8d", 0.2064, 0.5454, 0.7057]], "relaxed_in": "vdW-DF-cx", "starting_structure": "a calculated one from the Materials Project"}, "notes_on_the_results": {"notes": ["Elastic constants in GPa (atoms relaxed under strains of about 1%, x along a and y in the plane of a and b): C₁₁ = 307, C₁₂ = 131, C₁₃ = 132, C₂₂ = 347, C₂₃ = 140, C₃₃ = 368, C₄₄ = 138, C₅₅ = 105, C₆₆ = 162.", "A polycrystal, by Hill's mean: bulk modulus 202 GPa, shear modulus 120 GPa, Young's modulus 300 GPa, Poisson's ratio 0.25.", "These runs relaxed the crystal again, and strained it, with the PAW file Y_sv. The structure given here is from a relaxation with Y_sv_GW, and its volume is within 0.1% of theirs."]}, "run_times": {"this_calculation": ["VASP, vdW-DF-cx single point for the elastic constants, 2 runs (20 atoms): 47 s (24 k-points, spin-polarised, light settings) and 68 s (96 k-points) on 32 vCPUs (AMD EPYC).", "VASP, vdW-DF-cx relaxation for the elastic constants (20 atoms, 24 k-points, 3 steps): 81 s on 32 vCPUs (AMD EPYC).", "The learned potential PET-OMat, finite-difference Hessian to precondition DFT's relaxation for the elastic constants, 7 runs (20 atoms): 12 to 19 s each on 4 vCPUs (AMD EPYC), summing to 1.7 min.", "VASP, vdW-DF-cx relaxation in a fixed cell for the elastic constants, 7 runs (20 atoms, 96 k-points): from 1.7 min (2 steps) to 3.3 min (3 steps) on 32 vCPUs, summing to 17 min.", "Together these used 11 vCPU-hours."]}}